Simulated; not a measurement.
{"formula": "K3SmHo2Te6", "space_group": "C2/m", "property": "effective masses", "method": {"name": "r²SCAN+rVV10 without spin–orbit coupling or phonons, as the bare bands' conductivity masses, averaged over each edge's carriers at 300 K", "program": "Our DFT code and BoltzTraP2 26.3.1", "known_error": "We have no test with 4f electrons in the core, and in our tests against HSE06 with spin–orbit coupling, r²SCAN's mean masses were 8% off for the electrons of 12 semiconductors and 13% off for the holes of nine, which were mostly too light."}, "notes": ["A carrier's mass is the harmonic mean over directions.", "The distance to the next band is the least at one k-point, among the states within 0.1 eV of the edge.", "Spin–orbit coupling on its heavy atoms can change the masses markedly.", "Real 4f levels, which are left out, can lie within the gap, and then take the place of a band edge.", "Coordinates of k are in the reciprocal axes of the conventional cell.", "The remaining notes are on the crystal's structure and ground state.", "Sm and Ho are calculated as trivalent, with their 4f electrons held in the core, so those moments and levels are left out. Their PAW files are pslibrary's, regenerated with an added f projector that was set by agreement with VASP.", "Sm's empty 4f level may really lie below the conduction band, and narrow the gap.", "The gap in r²SCAN+rVV10 is typically 20 to 30% too narrow, by our tests.", "With spin–orbit coupling a gap in r²SCAN+rVV10 is usually too narrow, so it needn't be nearer the real one than the gap without.", "The ground state's values with spin–orbit coupling are our DFT code's without it, plus the changes that VASP finds in r²SCAN, since our DFT code can't add it with our PAW files that hold 4f electrons in the core."], "caution": "The crystal's structure or ground state is in some doubt; see the notes after the results.", "values": {"electron_mass_mₑ": 0.48, "electron_masses_by_direction_mₑ": {"along b": 0.41, "along a": 0.41, "normal to the ab plane": 0.73}, "electron_density_of_states_mass_mₑ": 1.3, "effective_density_of_conduction_states_at_300_K_per_cm3": 3.9e+19, "conduction_bottom_at": "zone-boundary point k = (0, 1, 0)", "distance_to_the_next_conduction_band_eV": 0.24, "hole_mass_mₑ": 0.52, "hole_masses_by_direction_mₑ": {"along b": 0.37, "along a": 0.37, "normal to the ab plane": 2.2}, "hole_density_of_states_mass_mₑ": 1.0, "effective_density_of_valence_states_at_300_K_per_cm3": 2.5e+19, "valence_top_at": "Γ", "distance_to_the_next_valence_band_eV": 0.0}, "structure": {"cell": {"a": 7.737, "b": 13.4, "c": 8.502, "beta": 107.67}, "sites": [["K", "2a", 0, 0, 0], ["K", "4g", 0, 0.3353, 0], ["Sm", "2d", 0, 0.5, 0.5], ["Ho", "4h", 0, 0.167, 0.5], ["Te", "4i", 0.2314, 0, 0.7116], ["Te", "8j", 0.2404, 0.3305, 0.7124]], "relaxed_in": "r²SCAN+rVV10", "starting_structure": "a calculated one from the Alexandria database"}, "ground_state": {"method": "r²SCAN+rVV10", "program": "our DFT code", "energy_above_hull_meV_per_atom": 1, "magnetic_order_without_4f_moments": "none"}, "notes_on_the_results": {"notes": ["Two bands meet at the valence top, to within 5 meV.", "The remaining notes are on the crystal's structure and ground state.", "The ground state's band edges weren't searched for again with spin–orbit coupling, so its gap with that may be too wide."]}, "run_times": {"this_property": ["Our DFT code, r²SCAN+rVV10 single point with band energies, 6 runs (12 atoms, 3×3×3 k-mesh): from 17 s (bands at 46 k-points) to 28 s (bands at 282 k-points) on 16 vCPUs (Intel Xeon), summing to 2.3 min.", "BoltzTraP2, band interpolation and Boltzmann transport (12 atoms, 6 bands, 721 irreducible k-points): 23 s on 4 vCPUs (Intel Xeon).", "Together these used 38 vCPU-minutes."]}}